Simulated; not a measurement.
{"formula": "FeCuZn4", "space_group": "Cmmm", "property": "magnetic ground state among collinear orders", "method": {"name": "r²SCAN", "program": "dft", "known_error": "On metals of V to Ni other than oxides and halides in our tests, it told rightly whether a magnet has a net moment or is an antiferromagnet in 82 of 96, made strong magnets' net moments 14% too large on average, and gave moments to 13 of 22 that have no magnetic order. Its competing phases and elements may have used any of our builds. Put on one zero, their energies agreed within 0.13 meV per atom in nine of ten, but about one magnetic run in fifty ended in another state."}, "notes": ["The moments are spins alone, and a site's is that within a sphere whose radius is about 0.4 of its atom's shortest bond.", "Moments that are too large can reverse the polarisation's sign, as they do in iron.", "r²SCAN puts the magnetic metals Cr, Fe and Co too low in energy beside many of their compounds, so one that has been made can seem unstable, most of all where that element is among its competing phases.", "In our tests r²SCAN made most magnetic metals' net moments too large, a few by over half. A weak moment can be several times too large, and even a large one may not be real."], "caution": "Some of these results are doubtful; see the notes after them.", "structure": {"cell": {"a": 3.815, "b": 10.714, "c": 3.836}, "sites": [["Fe", "2a", 0, 0, 0], ["Cu", "2c", 0.5, 0, 0.5], ["Zn", "4i", 0, 0.3363, 0], ["Zn", "4j", 0, 0.1573, 0.5]], "relaxed_in": "r²SCAN", "starting_structure": "a calculated one from the Alexandria database"}, "values": {"magnetic_order": "ferromagnetic", "kind_of_order_is_decided_in_this_method": true, "net_moment_μB_per_formula_unit": 2.4, "magnetisation_T": 0.36, "site_moments_μB": {"Fe": 2.61}, "spin_polarisation_at_fermi_level_percent": -18, "list_of_orders": [{"order": "parallel spins", "energy_meV_per_magnetic_atom": 0}, {"order": "spins opposed in none of the Fe–Fe pairs at 3.83 Å, none at 3.86 Å and half at 5.65 Å", "energy_meV_per_magnetic_atom": 3.6}, {"order": "spins opposed in none of the Fe–Fe pairs at 3.83 Å, none at 3.86 Å and all at 5.65 Å", "energy_meV_per_magnetic_atom": 39}, {"order": "spins opposed in none of the Fe–Fe pairs at 3.83 Å, all at 3.86 Å and none at 5.65 Å", "energy_meV_per_magnetic_atom": 43}, {"order": "spins opposed in all of the Fe–Fe pairs at 3.83 Å, all at 3.86 Å and half at 5.65 Å", "energy_meV_per_magnetic_atom": 65}]}, "ground_state": {"method": "r²SCAN", "program": "dft", "energy_above_hull_meV_per_atom": 73}, "notes_on_the_results": {"notes": ["By their coarse meshes of k-points, the list's energies can be several meV off.", "The polarisation is averaged over about 0.1 eV, and is negative since it favours the minority spin.", "This is the lowest state found from eight collinear starts. The list's distances and energies, per Fe, are from rougher runs with fewer k-points, on the structure relaxed from parallel spins. With the two compared states relaxed and with the full k-points, the best other state lies 9.4 meV per Fe higher. The best other state turns over less often than the simplest orders do, as with two layers up and two down, or unevenly, as with one spin in four. Against parallel spins, the lowest of the simplest lies at +30 meV per Fe with the full k-points. The list leaves out further states, from +68 up."]}}